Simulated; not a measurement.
{"formula": "C12H44Cl6N6O4", "space_group": "P-1", "property": "Bader charges", "method": {"name": "r²SCAN+rVV10, with Bader's analysis of the density", "program": "our DFT code", "known_error": "In our tests on over 100 crystals, our DFT code's and VASP's mean charges of an element differed by 0.01 e in the median, and by about 0.3 e at most, in perchlorates, where our DFT code's match a calculation with all the electrons."}, "notes": ["Sites are numbered by element in the order of the structure's list, and are given only where an element's atoms differ by 0.05 e or more.", "A Bader charge is not an oxidation state: in a salt it's usually smaller, and in an alloy it also counts how the atoms share the space.", "Our own script averages the atoms' charges, and gives any maximum of the density on a bond between two like atoms of a non-metal or metalloid to those atoms.", "The remaining notes are on the crystal's structure and ground state.", "In a crystal of molecules, the gap in r²SCAN+rVV10 was typically 35 to 45% narrower than by G₀W₀ in our tests."], "values": {"mean_charges_e": {"C": 0.27, "H": 0.3, "O": -1.25, "N": -1.12, "Cl": -0.76}, "charges_of_unlike_sites_e": {"H1": 0.6, "H2": 0.48, "H3": 0.07, "H4": 0.08, "H5": 0.53, "H6": 0.09, "H7": 0.49, "H8": 0.48, "H9": 0.64, "H10": 0.11, "H11": 0.07, "H12": 0.11, "H13": 0.1, "H14": 0.49, "H15": 0.6, "H16": 0.49, "H17": 0.09, "H18": 0.09, "H19": 0.6, "H20": 0.09, "H21": 0.09, "H22": 0.12}, "mean_basin_volumes_Å3": {"C": 7.8, "H": 4.2, "O": 19.4, "N": 10.3, "Cl": 34.2}}, "structure": {"cell": {"a": 7.245, "b": 8.008, "c": 11.221, "alpha": 87.73, "beta": 77.83, "gamma": 88.61}, "sites": [["C", "2i", 0.0788, 0.1666, 0.2517], ["C", "2i", 0.1098, 0.7679, 0.7699], ["C", "2i", 0.1672, 0.6114, 0.5731], ["C", "2i", 0.2993, 0.7445, 0.5051], ["C", "2i", 0.3245, 0.9453, 0.1884], ["C", "2i", 0.3705, 0.9132, 0.3124], ["H", "2i", 0.0204, 0.3032, 0.8655], ["H", "2i", 0.0285, 0.9177, 0.2339], ["H", "2i", 0.0235, 0.6345, 0.5598], ["H", "2i", 0.0762, 0.1448, 0.3487], ["H", "2i", 0.0691, 0.5142, 0.7503], ["H", "2i", 0.1034, 0.7394, 0.8666], ["H", "2i", 0.1156, 0.0217, 0.1006], ["H", "2i", 0.1177, 0.7891, 0.3873], ["H", "2i", 0.1603, 0.5843, 0.0999], ["H", "2i", 0.1917, 0.2534, 0.2143], ["H", "2i", 0.2214, 0.8582, 0.7384], ["H", "2i", 0.2123, 0.4863, 0.5424], ["H", "2i", 0.2723, 0.8655, 0.5475], ["H", "2i", 0.2975, 0.5746, 0.719], ["H", "2i", 0.2719, 0.3859, 0.9583], ["H", "2i", 0.3029, 0.66, 0.3325], ["H", "2i", 0.3458, 0.833, 0.1352], ["H", "2i", 0.3403, 0.0214, 0.3701], ["H", "2i", 0.4032, 0.5337, 0.9113], ["H", "2i", 0.4173, 0.0414, 0.1389], ["H", "2i", 0.4477, 0.7097, 0.4979], ["H", "2i", 0.4793, 0.1184, 0.7004], ["O", "2i", 0.0713, 0.6306, 0.1702], ["O", "2i", 0.2851, 0.5058, 0.9671], ["N", "2i", 0.1263, 0.005, 0.1916], ["N", "2i", 0.1622, 0.6084, 0.7064], ["N", "2i", 0.2635, 0.7696, 0.3799], ["Cl", "2i", 0.1665, 0.1628, 0.5849], ["Cl", "2i", 0.2154, 0.1319, 0.9268], ["Cl", "2i", 0.423, 0.4318, 0.282]], "relaxed_in": "r²SCAN+rVV10", "starting_structure": "a measured one from the Crystallography Open Database"}, "ground_state": {"method": "r²SCAN+rVV10", "program": "our DFT code", "energy_above_hull_meV_per_atom": 110, "magnetic_order": "none"}, "run_times": {"this_property": ["Our DFT code, r²SCAN+rVV10 single point with Bader charges (72 atoms, 60 k-points): 32 s on 16 vCPUs (AMD EPYC)."]}}